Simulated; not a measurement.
{"formula": "Mn3CuN", "space_group": "Pm-3m", "property": "surface energy and work function", "of": {"face": "(1 1 1)", "termination": "half a plane of N, with Mn3Cu at 1.14 Å beneath it as cut"}, "method": {"name": "r²SCAN on a slab", "program": "dft", "known_error": "In our r²SCAN tests on four faces of Fe and Ni, work functions were 0.25 to 1.0 eV too low, and Fe's mean surface energy matched measurement; other magnets' are untested."}, "notes": ["The slab was started in the crystal's magnetic order, and no other was tried at the face.", "The surface stress is rough: in our test on one face of a metal, it went from 0.8 to 1.9 N/m with the mesh and the thickness.", "The moments are sizes, for each element's outermost atoms, however deep those lie. Each is within a sphere whose radius is about 0.4 of its atom's shortest bond, so a change in that bond at the face changes the value by that alone.", "The cut leaves half of one plane on each side, and a face that ends in a whole plane can have very different values.", "The cut breaks 22.4 Mn–Cu (2.78 Å), 22.4 Mn–Mn (2.78 Å) and 11.2 Mn–N (1.97 Å) bonds per nm², for the two new faces together.", "The slab is bare and stoichiometric. A learned potential (PET-OMat) chose its cut and starting positions, from which r²SCAN relaxed it. A reconstruction may have been missed, and no other thickness was tried.", "The remaining notes are on the crystal's structure and ground state.", "r²SCAN can give a metal moments that are too large, or that the real one lacks, and can choose the wrong order.", "r²SCAN's large moments on Mn made several metals' volumes over 5% too large in our tests."], "caution": "The crystal's structure or ground state is in some doubt; see the notes after the results.", "values": {"surface_energy_J_per_m2": 1.93, "work_function_eV": 4.64, "tensile_surface_stress_averaged_over_directions_N_per_m": 0.3, "outer_atoms_move_out_from_slab_middle_A": {"N": -0.18}, "moment_within_spheres_of_topmost_atoms_μB": {"Mn": {"least": 3.05, "greatest": 3.48}}, "their_moment_within_spheres_in_the_crystal_μB": {"Mn": 3.18}}, "structure": {"cell": {"a": 3.936}, "sites": [["Mn", "3c", 0, 0.5, 0.5], ["Cu", "1a", 0, 0, 0], ["N", "1b", 0.5, 0.5, 0.5]], "relaxed_in": "r²SCAN", "starting_structure": "a calculated one from the Materials Project", "slab": {"atoms": 50, "thickness_A": 11.4, "surface_cell": {"a": 5.57, "b": 9.64, "gamma": 90.0}}}, "ground_state": {"method": "r²SCAN", "program": "dft", "energy_above_hull_meV_per_atom": 24, "magnetic_order": "ferromagnetic", "kind_of_order_is_decided_in_this_method": false}, "notes_on_the_results": {"notes": ["Another cut of this face gives 1.94 J/m², as the mean of its two sides.", "The remaining notes are on the crystal's structure and ground state.", "Learned potentials relaxed some other structures of this formula and put them higher, and DFT didn't calculate them, so one may still be lower.", "The magnetic order is undecided, since the lowest states are too close to rank with confidence."]}, "run_times": {"this_property": ["The learned potential PET-OMat, first guess at the structure, which DFT may not use (5 atoms): 8 s on 4 vCPUs (AMD EPYC).", "The learned potential PET-OMat, screening and relaxations of candidate slabs, 3 runs (at most 96 atoms): from 33 s (1 face) to 2.0 min (7 faces) on 16 vCPUs (AMD EPYC), summing to 3.3 min.", "r²SCAN relaxation in a fixed cell, 5 runs (spin-polarised, cell with vacuum): from 35 s (15 atoms, 100 k-points, 6 steps) to 2.3 min (50 atoms, 28 k-points, 5 steps) on 16 vCPUs (AMD EPYC), summing to 6.4 min.", "r²SCAN single point, 6 runs (spin-polarised): from 28 s (15 atoms, 196 k-points, cell with vacuum) to 3.3 min (50 atoms, 60 k-points, cell with vacuum) on 16 vCPUs (AMD EPYC), summing to 8.1 min.", "r²SCAN single point, 3 runs (5 atoms, spin-polarised): from 27 s (3,332 k-points) to 73 s (3,360 k-points) on 4 vCPUs (AMD EPYC), summing to 2.8 min.", "Together these used 4.9 vCPU-hours.", "These runs were for 5 cuts of its faces together."]}}